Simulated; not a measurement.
{"formula": "KGaH4", "space_group": "Pnma", "property": "refractive index and optical absorption", "method": {"name": "r²SCAN by independent particles, moved to HSE06's gap, without excitons, local fields, phonons or spin–orbit coupling", "program": "our DFT code", "known_error": "In our tests on 54 crystals with direct gaps over 1.2 eV, it missed the refractive index measured below the gap by 3% on average, while Abbe numbers were about a quarter too high, and absorption near the edge was often only half the measured."}, "notes": ["The onsets share the error of HSE06's gap. In our tests on 19 crystals other than halides to which it gave over 6 eV, HSE06 missed the measured gap, mostly an edge of absorption, by 0.65 eV on average, and was usually too narrow.", "Coordinates of k are in the reciprocal axes of the conventional cell.", "The remaining notes are on the crystal's structure and ground state.", "The gap in r²SCAN is typically 20 to 30% too narrow, by our tests."], "structure": {"cell": {"a": 8.944, "b": 5.511, "c": 7.213}, "sites": [["K", "4c", 0.1793, 0.25, 0.1651], ["Ga", "4c", 0.0668, 0.25, 0.6905], ["H", "4c", 0.1998, 0.25, 0.546], ["H", "4c", 0.4078, 0.25, 0.904], ["H", "8d", 0.0835, 0.0175, 0.8198]], "relaxed_in": "r²SCAN", "starting_structure": "a measured one, of the deuterated compound, from the Crystallography Open Database"}, "values": {"refractive_index_at_long_wavelengths": 1.65, "electronic_permittivity": 2.73, "refractive_index_at_589_nm": 1.68, "birefringence_at_long_wavelengths": 0.005, "birefringence_at_589_nm": 0.006, "abbe_number": 31, "onset_of_direct_absorption_at_1_per_μm_eV": 6.42, "onset_above_band_gap_eV": 0.18, "onset_of_direct_absorption_at_10_per_μm_eV": 6.55, "direct_absorption_at_589_nm_per_μm": 0, "efficiency_of_an_ideal_solar_cell_0.5_μm_thick_by_direct_absorption_percent": 0.0}, "ground_state": {"method": "r²SCAN", "program": "our DFT code", "energy_above_hull_meV_per_atom": 0, "magnetic_order": "none"}, "notes_on_the_results": {"notes": ["Every transition is moved up by 0.68 eV, which makes the least direct gap 6.35 eV, as in HSE06. The band gap in HSE06 is 6.24 eV, and without phonons nothing is absorbed between the two.", "The transition across r²SCAN's least direct gap, at a point near k = (0.25, 0, 0), is weak: its Kane energy 2|p|²/m is 0.49 eV, as a mean over polarisations (1.5 along a, 0.00 along b and 0.00 along c). The first transition at that point whose mean Kane energy is 1 eV or more lies 0.13 eV higher.", "The polarisations' onsets lie close together: their spread, from where one reaches 1 per μm to where all do, is 0.08 eV.", "Up to 13 eV, the mean ε₂, smoothed, has a peak of 6.6 at 7.1 eV.", "The remaining notes are on the crystal's structure and ground state.", "An estimate puts this formula's other structure higher. It rests on a stored DFT result in ABINIT's r²SCAN, shifted by a fit to the scale of our DFT code's r²SCAN. Only the shift depends on a structure that a learned potential relaxed."]}, "run_times": {"this_property": ["Our DFT code, HSE06 single point with band energies (24 atoms, 16 k-points, bands at 5 k-points): 22 s on 16 vCPUs (AMD EPYC).", "Our DFT code, r²SCAN single point with independent-particle optics, 2 runs (24 atoms, 48 k-points): 20 s (1 k-point for the optics, 51 empty bands) and 6.2 min (80 empty bands) on 4 vCPUs (AMD EPYC).", "Together these used 32 vCPU-minutes."]}}